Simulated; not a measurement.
{"what": "The least recoil energy that knocks OH off a surface, as in sputtering and in the ion step of plasma atomic layer etching", "surface": "GaN(10-10), with one OH on each top Ga and one H on each top N", "kick": "It's given to the group OH, led by its O, along the outward normal. All its atoms get the same velocity, whereas a real collision usually hits one. Of a recoil of the O alone, only 94% would be the motion of the group as a whole, so its threshold could be quite different.", "series": "Other records change the material, its ending, the modifier, its coverage, the kicked atoms or the angle.", "method": "Born–Oppenheimer molecular dynamics in plane-wave PAW DFT, with r²SCAN in VASP, a cutoff of 400 eV and no dipole correction. It has Γ alone, Gaussian smearing of 0.08 eV, whose free energy it follows, and the PAW files Ga_d, H, N and O.", "search": "The kicked atoms are given one common velocity, and the rest start still, at 0 K. Velocity Verlet moves them on VASP's forces, with no thermostat and a time step that keeps each move under about 0.1 Å. As bonds stretch, the electrons are solved again from spin-polarised starts, and a lower state is taken. A trial near the threshold then goes back to about where that state became the lower. The energy that it still gains is added to the outward motion of the kicked atoms and their ligands. A trial ends once the leading atom has turned back, or has come clear, with whatever it carries, by 2.5 Å more than the covalent radii's sum and at least 4 Å, or by 0.8 Å less once it's over the whole slab and pulled by under 0.2 eV/Å. One that does neither in 1.6 ps or 700 steps, or that nears the slab's next image, counts as not leaving. One that is clear counts as leaving if it has energy to spare. That is its kinetic energy along the normal, less the binding that remains and the numerical drift of the total energy, of which a hot molecule, or one with atoms that weren't kicked, is charged only its rise's share. The binding comes from the slab and the fragment calculated apart, each neutral and as it stands. Kicks are tried until one that takes it off and one that doesn't lie within 6%. That assumes that a stronger kick never does less, which can fail where the atom runs into others or can take them with it. Where that seemed likely, a weaker kick was tried too.", "limits": "This is one site and one direction, and counts only the first flight. What leaves is taken to be neutral, and the electrons stay in their lowest state that was found. Their total spin is free to change, which a real flight may be too quick for, and would then cost more. There are no vibrations, which would spread the threshold, and no spin–orbit coupling, which would lower it for a heavy open-shell atom. It isn't the ion energy at which sputtering begins, since an ion passes on only part of its energy, and that has to be turned outwards.", "check_against_measurements": "Three thresholds in r²SCAN were checked against electron-beam damage. A threshold's largest part is the energy to free an atom, which was checked by 24 elements' cohesive energies, without zero-point or spin–orbit terms. In r²SCAN those are a mean of 0.36 eV (6%) off, and the differences between elements 0.51 eV (25%), of which 94% have the right sign. The three thresholds meet the marks that were set beforehand, and those differences miss theirs, of 20%. Neither check has a surface of this sort, so it's unchecked.", "slab": "Ga₄₈H₂₄N₄₈O₁₂, over 99 Å². The slab was cut from the bulk crystal, with 4 bilayers and the same ending on its back. That and the lowest 2 bilayers are held. The best arrangements from annealing with the learned potential PET-MAD-S were at most 0.01 eV lower in DFT. Its lattice is r²SCAN+rVV10's, from our DFT code. Its free atoms were relaxed in r²SCAN in VASP, to a largest force of 0.02 eV/Å.", "threshold_in_r²SCAN": {"eV": 5.12, "between_eV": [4.97, 5.243], "found": "where the spare energy vanishes, by interpolation", "the_O_leaves_just_above_it_as": "OH", "ratio_to_the_frozen_removal_energy": 1.04}, "the_kicked_atoms": {"about": "In r²SCAN, before the kick. Bonds are judged by distance, up to 1.25 times the covalent radii's sum, but none is counted between a compound's cations, and only one for an H on a non-metal. Bader's charges scatter by about 0.1 e between like atoms.", "kicked_mass_Da": 17.0, "depth_of_the_O_under_the_highest_atom_Å": 0.48, "bonds_to_the_rest_Å": {"O–Ga": [1.83]}, "bonds_within_the_group_Å": {"O–H": [0.97]}, "Bader_charges_e": {"the_kicked_O": -1.31, "the_whole_group": -0.66, "mean_of_the_atoms_that_hold_it": {"Ga": 1.69}}, "the_slab's_gap_on_these_k_points_eV": 2.89}, "frozen_removal_energy": {"about": "The energy to take the kicked atoms far away with every atom frozen, theirs and the slab's, as single points on the r²SCAN structure. The slab and the free atoms are each neutral, and each the lowest that a few starting spins led to. The other methods start from r²SCAN's electronic states, and only rVV10 has long-range dispersion. Nothing relaxes, so it's more than a desorption energy.", "eV": {"r²SCAN": 4.92, "r²SCAN+rVV10": 5.02, "PBEsol": 5.22, "RPBE": 4.53, "HSE06": 4.89}, "the_methods": "agree that it costs energy", "spread_eV": 0.69, "spread_%_of_r²SCAN's": 14.1, "moments_in_r²SCAN_μB": {"free OH": 1, "the slab that is left": 1.0}}, "trials_in_r²SCAN": [{"kick_eV": 4.97, "outcome": "OH comes clear, but would fall back", "after_fs": 115, "steps_calculated": 80, "highest_rise_of_the_group's_centre_Å": 3.14, "kinetic_energy_along_the_normal_eV": 0.08, "binding_that_remains_eV": 0.19, "spare_eV": -0.16, "gained_by_changes_of_spin_state_eV": 0.04, "drift_of_the_total_energy_%_of_the_kick": 1.0}, {"kick_eV": 5.243, "outcome": "OH leaves", "after_fs": 86, "steps_calculated": 61, "highest_rise_of_the_group's_centre_Å": 3.17, "kinetic_energy_along_the_normal_eV": 0.38, "binding_that_remains_eV": 0.18, "spare_eV": 0.14, "gained_by_changes_of_spin_state_eV": 0.03, "drift_of_the_total_energy_%_of_the_kick": 1.2}, {"kick_eV": 7.191, "outcome": "OH leaves", "after_fs": 48, "steps_calculated": 38, "highest_rise_of_the_group's_centre_Å": 3.05, "kinetic_energy_along_the_normal_eV": 2.37, "binding_that_remains_eV": 0.17, "spare_eV": 2.16, "gained_by_changes_of_spin_state_eV": 0.01, "drift_of_the_total_energy_%_of_the_kick": 0.6}], "the_slowest_flight_that_left": {"about": "In r²SCAN, after the kick of 5.243 eV. The rise, the kinetic energy and the pull are along the normal, for the centre of mass of the kicked atoms with any ligands that hung on them, less any that have broken away. Their moment is that within the PAW spheres, which hold only part of it.", "columns": ["fs", "rise_Å", "kinetic_energy_eV", "the_cell's_potential_energy_eV", "pull_back_eV_per_Å", "moment_μB"], "rows": [[7.28, 0.53, 4.0, 1.24, 3.26, 0.0], [15.85, 1.05, 2.45, 2.66, 2.67, 0.0], [26.35, 1.53, 1.43, 3.65, 1.53, 0.37], [39.85, 2.01, 0.89, 4.23, 0.83, 0.55], [57.85, 2.52, 0.57, 4.56, 0.45, 0.65], [78.85, 3.01, 0.42, 4.73, 0.24, 0.68]], "hardest_pull_eV_per_Å": 3.26, "at_a_rise_of_Å": 0.53, "as_OH_comes_clear": {"angle_from_the_normal_deg": 23, "kinetic_energy_of_its_sideways_motion_eV": 0.07, "kinetic_energy_of_its_rotation_and_vibration_eV": 0.01, "kinetic_energy_of_the_slab_eV": 0.07, "largest_move_of_an_atom_of_the_slab_Å": 0.46}}, "tests_of_the_method": {"The frozen removal energy in r²SCAN on a shifted 2×2 mesh": {"eV": 4.99, "difference_eV": 0.07, "difference_%": 1.3}}, "structure": {"about": "In Å, with atoms counted from 0.", "cell": [[10.845, 0.0, 0.0], [-4.937, 9.095, 0.0], [0.0, 0.0, 27.5]], "symbols": ["Ga", "Ga", "Ga", "Ga", "Ga", "Ga", "N", "N", "N", "N", "N", "N", "Ga", "Ga", "Ga", "Ga", "Ga", "Ga", "N", "N", "N", "N", "N", "N", "Ga", "Ga", "Ga", "Ga", "Ga", "Ga", "N", "N", "N", "N", "N", "N", "Ga", "Ga", "Ga", "Ga", "Ga", "Ga", "N", "N", "N", "N", "N", "N", "Ga", "Ga", "Ga", "Ga", "Ga", "Ga", "N", "N", "N", "N", "N", "N", "Ga", "Ga", "Ga", "Ga", "Ga", "Ga", "N", "N", "N", "N", "N", "N", "Ga", "Ga", "Ga", "Ga", "Ga", "Ga", "N", "N", "N", "N", "N", "N", "Ga", "Ga", "Ga", "Ga", "Ga", "Ga", "N", "N", "N", "N", "N", "N", "O", "H", "O", "H", "O", "H", "O", "H", "O", "H", "O", "H", "H", "H", "H", "H", "H", "H", "O", "H", "O", "H", "O", "H", "O", "H", "O", "H", "O", "H", "H", "H", "H", "H", "H", "H"], "positions": [[4.208, 2.245, 4.147], [1.739, 6.793, 4.147], [7.0, 3.761, 4.147], [4.531, 8.308, 4.147], [-1.053, 5.277, 4.147], [1.416, 0.73, 4.147], [3.274, 3.957, 4.214], [0.806, 8.505, 4.213], [6.067, 5.473, 4.214], [8.535, 0.926, 4.213], [-1.986, 6.989, 4.214], [0.482, 2.442, 4.213], [4.343, 5.32, 5.089], [6.812, 0.773, 5.089], [-3.71, 6.836, 5.089], [-1.241, 2.288, 5.089], [-0.918, 8.352, 5.089], [1.551, 3.804, 5.089], [3.421, 7.019, 5.089], [5.89, 2.471, 5.09], [-4.632, 8.535, 5.089], [-2.163, 3.987, 5.09], [3.098, 0.956, 5.089], [0.629, 5.503, 5.089], [5.586, 3.032, 6.918], [3.117, 7.58, 6.917], [-2.467, 4.548, 6.918], [0.002, 0.001, 6.917], [0.325, 6.064, 6.917], [2.794, 1.516, 6.917], [4.656, 4.746, 6.915], [7.124, 0.199, 6.915], [-3.397, 6.262, 6.915], [-0.929, 1.715, 6.915], [-0.605, 7.778, 6.915], [1.864, 3.231, 6.915], [5.748, 6.064, 7.838], [8.216, 1.518, 7.838], [-2.306, 7.58, 7.837], [0.163, 3.033, 7.837], [5.424, 0.001, 7.837], [2.955, 4.549, 7.837], [4.817, 7.778, 7.839], [7.285, 3.231, 7.84], [1.702, 0.199, 7.839], [-0.767, 4.746, 7.839], [4.494, 1.715, 7.839], [2.025, 6.262, 7.839], [6.984, 3.785, 9.683], [4.516, 8.332, 9.682], [-1.068, 5.301, 9.682], [1.4, 0.753, 9.682], [1.724, 6.817, 9.682], [4.192, 2.269, 9.682], [6.052, 5.502, 9.678], [8.521, 0.954, 9.677], [-2.001, 7.017, 9.677], [0.468, 2.47, 9.677], [0.791, 8.533, 9.677], [3.26, 3.986, 9.677], [-3.7, 6.816, 10.609], [-1.231, 2.269, 10.609], [-0.907, 8.332, 10.609], [1.561, 3.784, 10.609], [6.822, 0.753, 10.609], [4.353, 5.3, 10.61], [-4.631, 8.534, 10.613], [-2.162, 3.986, 10.613], [3.099, 0.954, 10.613], [0.63, 5.502, 10.613], [5.891, 2.47, 10.614], [3.422, 7.018, 10.613], [-2.476, 4.566, 12.443], [-0.007, 0.018, 12.443], [0.317, 6.081, 12.443], [2.785, 1.534, 12.442], [3.108, 7.597, 12.443], [5.577, 3.05, 12.443], [-3.4, 6.265, 12.444], [-0.932, 1.717, 12.444], [-0.608, 7.78, 12.444], [1.86, 3.233, 12.444], [7.121, 0.201, 12.445], [4.652, 4.748, 12.446], [-2.296, 7.555, 13.389], [0.172, 3.007, 13.389], [0.496, 9.07, 13.39], [2.964, 4.522, 13.39], [8.225, 1.491, 13.389], [5.757, 6.039, 13.39], [1.716, 0.176, 13.326], [-0.753, 4.723, 13.326], [4.508, 1.691, 13.326], [2.04, 6.238, 13.327], [7.3, 3.207, 13.327], [4.832, 7.754, 13.326], [-2.067, 6.862, 15.067], [-1.344, 7.306, 15.539], [0.403, 2.315, 15.067], [1.127, 2.759, 15.537], [0.726, 8.378, 15.068], [1.448, 8.823, 15.539], [3.191, 3.828, 15.068], [3.91, 4.273, 15.543], [8.456, 0.799, 15.068], [9.179, 1.244, 15.538], [5.992, 5.349, 15.068], [6.718, 5.793, 15.534], [1.505, 0.535, 14.267], [-0.963, 5.082, 14.268], [4.297, 2.05, 14.268], [1.829, 6.598, 14.268], [7.09, 3.567, 14.268], [4.621, 8.114, 14.268], [4.667, 1.692, 2.474], [3.904, 1.334, 2.0], [2.197, 6.238, 2.474], [1.434, 5.881, 2.001], [7.458, 3.207, 2.474], [6.695, 2.85, 2.001], [4.99, 7.754, 2.474], [4.227, 7.397, 2.0], [-0.595, 4.723, 2.474], [-1.358, 4.366, 2.001], [1.875, 0.176, 2.474], [-3.826, 8.913, 2.0], [3.094, 4.317, 3.27], [0.626, 8.865, 3.27], [5.886, 5.833, 3.27], [8.355, 1.286, 3.27], [-2.167, 7.349, 3.27], [0.302, 2.801, 3.27]], "held_atoms": [0, 1, 2, 3, 4, 5, 6, 7, 8, 9, 10, 11, 12, 13, 14, 15, 16, 17, 18, 19, 20, 21, 22, 23, 24, 25, 26, 27, 28, 29, 30, 31, 32, 33, 34, 35, 36, 37, 38, 39, 40, 41, 42, 43, 44, 45, 46, 47, 114, 115, 116, 117, 118, 119, 120, 121, 122, 123, 124, 125, 126, 127, 128, 129, 130, 131], "kicked_atoms": [96, 97], "direction_of_the_kick": [0, 0, 1], "moves_of_over_0.2_Å_by_the_end_of_the_trial_at_5.243_eV": {"Ga 84": [0.0, 0.01, 0.24], "O 96": [-0.52, 0.33, 3.17], "H 97": [-0.41, 0.15, 3.13], "H 101": [0.23, 0.06, -0.09], "H 107": [-0.38, 0.1, 0.24]}}, "run_times": ["r²SCAN relaxation in VASP (132 atoms): 1,054 s on 32 vCPUs (Intel Xeon).", "single point in VASP (r²SCAN), 7 runs (130 to 132 atoms): 94 to 692 s each on 32 vCPUs (AMD EPYC).", "single points of a free atom or molecule in VASP, in several spin states (r²SCAN), 4 runs (2 atoms): 48 to 64 s each on 16 vCPUs (AMD EPYC, Intel Xeon).", "a leg of a r²SCAN trajectory in VASP, 7 runs (132 atoms): 1,186 to 4,686 s each on 32 vCPUs (AMD EPYC, Intel Xeon).", "single points in VASP (r²SCAN, r²SCAN+rVV10, PBEsol, RPBE), 2 runs (130 to 132 atoms): 192 to 533 s each on 32 vCPUs (Intel Xeon).", "single points of a free atom or molecule in VASP, in several spin states (r²SCAN, r²SCAN+rVV10, PBEsol, RPBE) (2 atoms): 62 s on 16 vCPUs (Intel Xeon).", "r²SCAN single point in VASP, with Bader's charges by critic2 (132 atoms): 178 s on 32 vCPUs (AMD EPYC).", "single points in VASP (r²SCAN, HSE06), 2 runs (130 to 132 atoms): 958 to 1,815 s each on 32 vCPUs (AMD EPYC, Intel Xeon).", "single points of a free atom or molecule in VASP, in several spin states (r²SCAN, HSE06) (2 atoms): 73 s on 16 vCPUs (AMD EPYC)."]}